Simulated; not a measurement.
{"formula": "Pb3Cu3(PO4)4", "space_group": "C2/c", "property": "band gap", "method": {"name": "HSE06, without phonons or spin–orbit coupling, but for the values that name the coupling", "program": "dft", "known_error": "In our tests on nine magnetic oxides of copper, HSE06's gap was always wider than the measured one, by 1.4 eV on average."}, "notes": ["The least direct gap is taken within one spin.", "Excitations within a partly filled d shell can absorb light far below this gap.", "That is with the moments along c, and is only an estimate, since a magnet's band edges may be other states in the two methods.", "Coordinates of k are in the reciprocal axes of the conventional cell.", "The remaining notes are on the crystal's structure and ground state.", "r²SCAN can choose the wrong magnetic order, or give one to a crystal that really has none."], "caution": "The crystal's structure or ground state is in some doubt; see the notes after the results.", "structure": {"cell": {"a": 17.726, "b": 4.924, "c": 17.95, "beta": 115.99}, "sites": [["Pb", "4e", 0, 0.2113, 0.25], ["Pb", "8f", 0.1075, 0.196, 0.0949], ["Cu", "4c", 0.25, 0.25, 0], ["Cu", "8f", 0.225, 0.2198, 0.3532], ["P", "8f", 0.1354, 0.2432, 0.4698], ["P", "8f", 0.1512, 0.2752, 0.7378], ["O", "8f", 0.054, 0.1659, 0.473], ["O", "8f", 0.0665, 0.1313, 0.709], ["O", "8f", 0.1333, 0.1785, 0.385], ["O", "8f", 0.1413, 0.4152, 0.242], ["O", "8f", 0.1555, 0.4547, 0.9935], ["O", "8f", 0.1777, 0.2156, 0.6662], ["O", "8f", 0.2079, 0.067, 0.5371], ["O", "8f", 0.2185, 0.1736, 0.8215]], "relaxed_in": "r²SCAN", "starting_structure": "a calculated one from the Materials Project"}, "values": {"band_gap_eV": 3.62, "gap_type": "indirect", "valence_top_at": "zone-boundary point k = (1, 0, 0)", "conduction_bottom_at": "Γ", "least_direct_gap_eV": 3.67, "least_direct_gap_at": "zone-boundary point k = (1, 0, 0)", "band_gap_with_spin_orbit_eV": 3.61, "sizes_of_the_largest_moments_within_atomic_spheres_μB": {"Cu": 0.79}}, "ground_state": {"method": "r²SCAN", "program": "dft", "energy_above_hull_meV_per_atom": 0, "band_gap_eV": 1.27, "band_gap_with_spin_orbit_eV": 1.26, "magnetic_order": "ferrimagnetic", "kind_of_order_is_decided_in_this_method": false}, "notes_on_the_results": {"notes": ["Both edges belong to the minority spin.", "The gap with spin–orbit coupling is HSE06's, less the 0.01 eV that the coupling takes from the gap in r²SCAN on this structure.", "The remaining notes are on the crystal's structure and ground state.", "The magnetic order is undecided, since the lowest states are too close to rank with confidence."]}, "run_times": {"this_property": ["HSE06 single point with band energies (52 atoms, 15 k-points, bands at 7 k-points, spin-polarised): 2.1 min on 32 vCPUs (AMD EPYC)."]}}